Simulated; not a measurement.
{"formula": "Ag2GaCrO4", "space_group": "P-3m1", "property": "band gap and magnetic moments under pressure", "method": {"name": "r²SCAN+U (U = 1 eV on Cr), from cells of slightly less and more volume with the shape and atoms relaxed, at 0 K", "program": "dft", "known_error": "In our tests of r²SCAN on nine mostly stiff crystals without moments, the gap's dE/d ln V was on average 1.0 eV from the measured one and its dE/dP 7 meV per GPa, though a soft crystal's error per GPa can be many times that, and those tests say nothing of a magnet's slopes."}, "notes": ["The remaining notes are on the crystal's structure and ground state.", "In our tests on oxides, the gap in r²SCAN with a U missed measured ones by 0.5 eV on average, and was about as often too wide as too narrow.", "r²SCAN+U can choose the wrong magnetic order, or give one to a crystal that really has none."], "structure": {"cell": {"a": 2.987, "c": 12.402}, "sites": [["Ag", "2d", "1/3", "2/3", 0.2504], ["Ga", "1a", 0, 0, 0], ["Cr", "1b", 0, 0, 0.5], ["O", "2d", "1/3", "2/3", 0.0808], ["O", "2d", "1/3", "2/3", 0.4194]], "relaxed_in": "r²SCAN+U (U = 1 eV on Cr)", "starting_structure": "a calculated one from the Open Quantum Materials Database"}, "values": {"gap_slope_with_pressure_meV_per_GPa": 15.0, "gap_slope_with_log_volume_eV": -2.35, "least_direct_gap_slope_with_log_volume_eV": -2.69, "log_moment_slope_with_log_volume": 0.24, "hydrostatic_bulk_modulus_GPa": 156}, "ground_state": {"method": "r²SCAN+U", "program": "dft", "energy_above_hull_meV_per_atom": 0, "band_gap_eV": 1.43, "magnetic_order": "antiferromagnetic", "kind_of_order_is_decided_in_this_method": false}, "notes_on_the_results": {"notes": ["With 2% less and more volume (steps of 0.02 in ln V), and the shape and atoms relaxed, in the same magnetic order, the pressure changes by +3.26 and −2.99 GPa, which is a bulk modulus of 156 GPa. Each 1% of volume changes a by 0.41% and c by 0.19%.", "The r²SCAN+U gap changes by +47 meV when squeezed and by −47 meV when stretched, so dE/d ln V is −2.35 eV and dE/dP is 15.0 meV per GPa.", "The least direct gap changes by +54 meV when squeezed and by −54 meV when stretched, so its dE/d ln V is −2.69 eV and its dE/dP is 17.2 meV per GPa.", "The integral of the spin density's size, which is 0.38 μB per atom, changes by −0.47% when squeezed and by +0.48% when stretched, so d ln m/d ln V is 0.24."]}, "run_times": {"this_property": ["r²SCAN+U relaxation in a fixed cell, 7 runs (32 atoms, 108 k-points, spin-polarised): from 51 s (2 steps) to 2.2 min (4 steps) on 16 vCPUs (AMD EPYC), summing to 10 min.", "r²SCAN+U single point with band energies, 3 runs (32 atoms, 108 k-points, bands at 44 k-points, spin-polarised): 43 to 57 s each on 16 vCPUs (AMD EPYC), summing to 2.5 min.", "Together these used 3.4 vCPU-hours."]}}